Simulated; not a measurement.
{"formula": "NaAg2TcBr8", "space_group": "P2/m", "property": "orbital make-up of the electronic states", "method": {"name": "r²SCAN+rVV10, with Löwdin's projections of the states", "program": "our DFT code", "known_error": "In our tests on 61 crystals, our DFT code and VASP agreed within 0.05 eV on a centre and 1 point on a share nine times in ten, but another choice of orbitals often changes a share by 10 to 60% of itself, and typically moves a centre by 0.1 eV, or by 0.3 for an early metal's d and 0.7 for a metal's p."}, "notes": ["Our DFT code projects the states on free atoms' orbitals, made orthogonal by Löwdin's method, and our own script averages over energy, so counts and shares are approximate.", "A shell's centre is the mean energy of the middle 80% of its filled states, over all its element's atoms, and its marks are the means around their 10% and 90% points. Its count includes its share of the bonds, so a formally empty shell has one too.", "Energies are from the Fermi level, and states are counted down to −12 eV, or −17 for Br 4p. A shell may have gaps between its marks, so its centre is a mean and needn't be a level. Weight in a distant band can pull a mark far out, and the centre too.", "Densities of states are of both spins, and are converged to about 5%, except beside narrow peaks and in dips. Those at the Fermi level are averaged over about 0.1 eV, so beside a steep edge they take in its tail.", "The rest of the states lies in shells that aren't named, such as most elements' outer s, or in no orbital, as between the atoms. Most metals' empty p shells aren't projected on, so their neighbours' counts and shares take in part of that weight.", "These states are calculated without spin–orbit coupling, which would split Br 4p.", "The remaining notes are on the crystal's structure and ground state.", "Without a U, r²SCAN+rVV10 can turn an insulating oxide or halide with moments into a metal.", "r²SCAN+rVV10 can give a metal moments that are too large, or that the real one lacks, and can choose the wrong order."], "values": {"filled_shells": {"Ag 4d": {"electrons_per_atom": 9.8, "centre_eV": -2.93, "lower_mark_eV": -4.1, "upper_mark_eV": -1.1}, "Tc 4d": {"electrons_per_atom": 5.3, "centre_eV": -3.35, "lower_mark_eV": -4.7, "upper_mark_eV": -1.0}, "Br 4p": {"electrons_per_atom": 5.4, "centre_eV": -2.53, "lower_mark_eV": -4.4, "upper_mark_eV": -0.8}}, "states_at_the_fermi_level_per_eV_per_atom": 0.26, "mean_states_per_eV_per_atom_in_ranges_from_the_fermi_level": {"−1.5 to 0 eV": 0.89, "−0.3 to 0 eV": 0.36, "0 to 0.3 eV": 0.28, "0 to 1.5 eV": 0.22}, "shares_at_the_fermi_level_percent": {"Br 4p": 67, "Ag 4d": 29, "Tc 4d": 3, "the rest": 1}, "states_at_the_fermi_level_per_eV_per_atom_of_its_element": {"Ag 4d": 0.44, "Tc 4d": 0.089, "Br 4p": 0.26}}, "structure": {"cell": {"a": 6.857, "b": 7.956, "c": 6.59, "beta": 114.29}, "sites": [["Na", "1a", 0, 0, 0], ["Ag", "2j", 0.5, 0.2279, 0], ["Tc", "1b", 0, 0.5, 0], ["Br", "2m", 0.2436, 0, 0.7277], ["Br", "2n", 0.2301, 0.5, 0.781], ["Br", "4o", 0.237, 0.2812, 0.2596]], "relaxed_in": "r²SCAN+rVV10", "starting_structure": "a calculated one from the Alexandria database"}, "ground_state": {"method": "r²SCAN+rVV10", "program": "our DFT code", "energy_above_hull_meV_per_atom": 11, "magnetic_order": "antiferromagnetic"}, "notes_on_the_results": {"notes": ["Within 1.5 eV of the Fermi level the density of states, per eV and atom and averaged over about 0.1 eV, is highest (1.55) at −1.40 eV. Unaveraged, it is under 0.002, as in a gap or a very light band, from about +0.21 to +0.91 eV.", "The remaining notes are on the crystal's structure and ground state.", "The ground state's Fermi level lies about 0.2 eV below a gap of about 0.7 eV, with 2 holes between them for every 24 atoms."]}, "run_times": {"this_property": ["Our DFT code, r²SCAN+rVV10 single point with density of states (24 atoms, 75 k-points, 540-point k-mesh for the density of states, spin-polarised): 89 s on 16 vCPUs (AMD EPYC)."]}}